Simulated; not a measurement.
{"formula": "Mn2Ni3Ga", "space_group": "P-3m1", "property": "magnetic ground state among collinear orders", "method": {"name": "r²SCAN", "program": "dft", "known_error": "On metals of V to Ni other than oxides and halides in our tests, it told rightly whether a magnet has a net moment or is an antiferromagnet in 82 of 96, made strong magnets' net moments 14% too large on average, and gave moments to 13 of 22 that have no magnetic order. Its competing phases and elements may have used any of our builds. Put on one zero, their energies agreed within 0.13 meV per atom in nine of ten, but about one magnetic run in fifty ended in another state."}, "notes": ["The moments are spins alone, and a site's is that within a sphere whose radius is about 0.4 of its atom's shortest bond.", "A label such as Mn1 counts that element's sites, in the structure's order.", "Moments that are too large can reverse the polarisation's sign, as they do in iron.", "In our tests r²SCAN made most magnetic metals' net moments too large, a few by over half. A weak moment can be several times too large, and even a large one may not be real.", "r²SCAN's large moments on Mn made several metals' volumes over 5% too large in our tests."], "caution": "Some of these results are doubtful; see the notes after them.", "values": {"magnetic_order": "ferromagnetic", "kind_of_order_is_decided_in_this_method": true, "net_moment_μB_per_formula_unit": 9.6, "magnetisation_T": 1.54, "site_moments_μB": {"Mn1": 3.74, "Mn2": 3.68, "Mn3": 3.71, "Ni1": 0.7, "Ni2": 0.58, "Ni3": 0.91}, "spin_polarisation_at_fermi_level_percent": -58, "list_of_orders": [{"order": "parallel spins", "energy_meV_per_magnetic_atom": 0}, {"order": "spins opposed in none of the Mn1–Mn3 pairs at 2.91 Å and all of the Mn2–Mn3 pairs at 4.09 Å", "energy_meV_per_magnetic_atom": 28}, {"order": "spins opposed in 1/6 of the Mn1–Mn3 pairs at 2.91 Å and 1/3 of the Mn2–Mn3 pairs at 4.09 Å", "energy_meV_per_magnetic_atom": 44}, {"order": "spins opposed in all of the Mn1–Mn3 pairs at 2.91 Å and none of the Mn2–Mn3 pairs at 4.09 Å", "energy_meV_per_magnetic_atom": 47}]}, "structure": {"cell": {"a": 4.091, "c": 10.052}, "sites": [["Mn", "1a", 0, 0, 0], ["Mn", "1b", 0, 0, 0.5], ["Mn", "2d", "1/3", "2/3", 0.1684], ["Ni", "2c", 0, 0, 0.2506], ["Ni", "2d", "1/3", "2/3", 0.4179], ["Ni", "2d", "1/3", "2/3", 0.9169], ["Ga", "2d", "1/3", "2/3", 0.6657]], "relaxed_in": "r²SCAN", "starting_structure": "a calculated one from the Alexandria database"}, "ground_state": {"method": "r²SCAN", "program": "dft", "energy_above_hull_meV_per_atom": 16}, "notes_on_the_results": {"notes": ["By their coarse meshes of k-points, the list's energies can be several meV off.", "The polarisation is averaged over about 0.1 eV, and is negative since it favours the minority spin.", "This is the lowest state found from 13 collinear starts. The list's distances and energies, per Mn or Ni atom, are from rougher runs with fewer k-points, on the structure relaxed from parallel spins. With the two compared states relaxed and with the full k-points, the best other state lies 26 meV per Mn or Ni atom higher. The list leaves out further states, from +49 up."]}}